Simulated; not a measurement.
{"formula": "TlIn4I5", "space_group": "R-3m", "property": "relaxed structure and formation energy", "method": {"name": "r²SCAN+rVV10", "program": "our DFT code"}, "notes": ["A learned potential took the relaxation's first steps, and DFT finished it. No distortion of lower symmetry was looked for, except any that an order of spins or orbitals brings, so the crystal may be unstable against one.", "The values with spin–orbit coupling rest on a further run, with no atom moved. All the others leave it out. In our tests on six compounds, our DFT code and VASP differed by 0.01 eV per atom on average in the coupling's effect on the formation energy.", "The hull is built from a list of measured and predicted phases of these elements, in the same method. Most of those were relaxed by a learned potential and then loosely by DFT, which in a few left the potential's cell as it was.", "Without spin–orbit coupling, which lowers free atoms of Tl, Pb, Bi and Po, the cohesive energy is too high.", "A label such as In1 counts that element's sites, in the structure's order.", "The formation energy is relative to hcp Tl, fcc In and solid I₂.", "Without spin–orbit coupling, the gap in r²SCAN+rVV10 of a halide of Tl or Pb is typically about 10% too narrow."], "values": {"formation_energy_eV_per_atom": -0.508, "energy_above_hull_meV_per_atom": 54, "cohesive_energy_eV_per_atom": 2.53, "band_gap_eV": 1.36, "gap_is_direct": true, "least_direct_gap_eV": 1.36, "density_g_per_cm3": 5.26, "volume_Å3_per_atom": 40.97, "magnetic_order": "none", "formation_energy_with_spin_orbit_eV_per_atom": -0.478, "band_gap_with_spin_orbit_eV": 1.26, "least_direct_gap_with_spin_orbit_eV": 1.26, "dimensions_of_bonding": 3, "is_polar": false, "nearest_neighbours_Å": {"In–I": 3.44, "Tl–I": 3.47}, "neighbours": {"Tl": "6 I at 3.47 Å [TlI₆ octahedron]", "In1": "6 I at 3.44 Å [InI₆ octahedron]", "In2": "6 I at 3.44 Å [InI₆ octahedron]", "I1": "6 In at 3.44 Å", "I2": "6 In at 3.44 Å", "I3": "3 In at 3.44 Å and 3 Tl at 3.47 Å"}, "lowest_mixture_of_other_formulas": [{"formula": "InI", "space_group": "Cmcm", "share_of_atoms": 0.8, "formation_energy_eV_per_atom": -0.522, "structure_is_from": "the Materials Project"}, {"formula": "TlI", "space_group": "Cmcm", "share_of_atoms": 0.2, "formation_energy_eV_per_atom": -0.724, "structure_is_from": "the Materials Project"}], "energy_above_that_mixture_meV_per_atom": 54}, "structure": {"cell": {"a": 4.877, "c": 59.663}, "sites": [["Tl", "3a", 0, 0, 0], ["In", "6c", 0, 0, 0.1998], ["In", "6c", 0, 0, 0.4006], ["I", "3b", 0, 0, 0.5], ["I", "6c", 0, 0, 0.1004], ["I", "6c", 0, 0, 0.2993]], "relaxed_in": "r²SCAN+rVV10", "before_relaxation": {"source": "a calculated one from the Alexandria database", "space_group": "R-3m", "cell": {"a": 4.974, "c": 60.909}, "sites": [["Tl", "3a", 0, 0, 0], ["In", "6c", 0, 0, 0.1998], ["In", "6c", 0, 0, 0.4005], ["I", "3b", 0, 0, 0.5], ["I", "6c", 0, 0, 0.1003], ["I", "6c", 0, 0, 0.2993]]}}, "notes_on_the_results": {"notes": ["Through its 6 I, Tl shares edges with 6 Tl and 6 In, and corners with 6 In. Through its 6 I, In1 shares edges with 12 In, and corners with 6 In (In–I–In 180°). Through its 6 I, In2 shares edges with 3 Tl and 9 In, and corners with 3 Tl and 3 In (In–I–In 180°).", "Another structure of this formula, one from Alexandria in space group Immm, is level with the crystal, and has nearly the same volume.", "No moments survive from a start with parallel spins.", "The band gap is direct, at the zone-boundary point k = (0, 0, 1.5). The valence bands are as high at the zone-boundary point k = (0.5, 0, 0.5), to within 0.01 eV. Here k is in the reciprocal axes of the conventional cell."], "on_the_method": {"known_error": "On compounds with a large volume per atom in our tests, it missed measured formation enthalpies by 0.06 eV per atom and volumes by 1.7% on average. Its competing phases and elements may have used any of our builds. Put on one zero, their energies agreed within 0.13 meV per atom in nine of ten, but about one magnetic run in fifty ended in another state."}}, "run_times": {"relaxation_and_ground_state": ["The learned potential PET-MAD, first guess at the structure, which DFT may not use (10 atoms): 8 s on 4 vCPUs (Intel Xeon).", "Our DFT code, r²SCAN+rVV10 single point, 2 runs (10 atoms): 7 s (16 k-points) and 18 s (25 k-points, spin-polarised) on 4 vCPUs (Intel Xeon).", "Our DFT code, r²SCAN+rVV10 relaxation (10 atoms, 25 k-points, 7 steps): 25 s on 4 vCPUs (Intel Xeon).", "Our DFT code, r²SCAN+rVV10 relaxation (10 atoms, 121 k-points, 3 steps): 8 s on 16 vCPUs (Intel Xeon).", "Our DFT code, r²SCAN+rVV10 single point with band energies (10 atoms, 25 k-points, bands at 40 k-points): 8 s on 16 vCPUs (Intel Xeon).", "Our DFT code, r²SCAN+rVV10 single point with band energies (10 atoms, 25 k-points, bands at 27 k-points): 21 s on 4 vCPUs (Intel Xeon).", "Our DFT code, r²SCAN+rVV10+SOC single point with band energies (10 atoms, 16 k-points, bands at 8 k-points): 14 s on 16 vCPUs (Intel Xeon).", "Together these used 13 vCPU-minutes."]}}